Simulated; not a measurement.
{"formula": "SrNiIrZn", "space_group": "R3m", "property": "relaxed structure and formation energy", "method": {"name": "r²SCAN", "program": "dft", "known_error": "On alloys and other crystals with few anions or none in our tests, it missed measured formation enthalpies by 0.05 eV per atom and volumes by 1.5% on average. Its competing phases and elements may have used any of our builds. Put on one zero, their energies agreed within 0.13 meV per atom in nine of ten, but about one magnetic run in fifty ended in another state."}, "notes": ["A learned potential took the relaxation's first steps, and DFT finished it. No distortion of lower symmetry was looked for, except any that an order of spins or orbitals brings, so the crystal may be unstable against one.", "The values with spin–orbit coupling rest on a further run, with no atom moved. All the others leave it out.", "The hull is built from a list of measured and predicted phases of these elements, in the same method. Most of those were relaxed by a learned potential and then loosely by DFT, which in a few left the potential's cell as it was.", "In our tests the cohesive energies of 22 transition metals missed by 0.4 eV per atom on average, and a compound carries its elements' errors in proportion.", "The states at the Fermi level are averaged over about 0.1 eV.", "Our list of phases has no other structure of this formula, so none was compared."], "values": {"formation_energy_eV_per_atom": -0.267, "energy_above_hull_meV_per_atom": 41, "cohesive_energy_eV_per_atom": 4.03, "band_gap_eV": 0.0, "states_at_fermi_level_per_eV_per_atom": 0.53, "unenhanced_sommerfeld_coefficient_mJ_per_K2_per_mol_of_atoms": 1.25, "density_g_per_cm3": 8.29, "volume_Å3_per_atom": 20.24, "magnetic_order": "none", "formation_energy_with_spin_orbit_eV_per_atom": -0.259, "band_gap_with_spin_orbit_eV": 0.0, "states_at_fermi_level_with_spin_orbit_per_eV_per_atom": 0.55, "dimensions_of_bonding": 3, "is_polar": true, "nearest_neighbours_Å": {"Ni–Ir": 2.45, "Ir–Zn": 2.5, "Sr–Ni": 2.96}, "neighbours": {"Sr": "4 Ni (1 at 2.96 and 3 at 3.33 Å), 4 Zn (1 at 2.99 and 3 at 3.31 Å) and 6 Ir (3 at 3.48 and 3 at 3.68 Å)", "Ni": "3 Ir at 2.45 Å, 3 Zn at 2.55 Å and 4 Sr (1 at 2.96 and 3 at 3.33 Å)", "Ir": "3 Ni at 2.45 Å, 3 Zn at 2.50 Å and 6 Sr (3 at 3.48 and 3 at 3.68 Å) [distorted icosahedron]", "Zn": "3 Ir at 2.50 Å, 3 Ni at 2.55 Å and 4 Sr (1 at 2.99 and 3 at 3.31 Å)"}, "lowest_mixture_of_other_formulas": [{"formula": "SrIr", "space_group": "P6_3/mmc", "share_of_atoms": 0.5, "formation_energy_eV_per_atom": -0.361, "structure_is_by_analogy": true}, {"formula": "NiZn", "space_group": "P4/mmm", "share_of_atoms": 0.5, "formation_energy_eV_per_atom": -0.254, "structure_is_from": "the Materials Project"}], "energy_above_that_mixture_meV_per_atom": 41}, "structure": {"cell": {"a": 4.231, "c": 15.666}, "sites": [["Sr", "3a", 0, 0, 0], ["Ni", "3a", 0, 0, 0.1891], ["Ir", "3a", 0, 0, 0.5087], ["Zn", "3a", 0, 0, 0.8093]], "relaxed_in": "r²SCAN", "before_relaxation": {"source": "a calculated one from the Alexandria database", "space_group": "R3m", "cell": {"a": 4.275, "c": 15.748}, "sites": [["Sr", "3a", 0, 0, 0], ["Ni", "3a", 0, 0, 0.191], ["Ir", "3a", 0, 0, 0.511], ["Zn", "3a", 0, 0, 0.8079]]}}, "notes_on_the_results": {"notes": ["The formation energy is relative to fcc Sr (ferromagnetic in r²SCAN, unlike the real metal; the moments lower that metal by about 8 meV per Sr atom), ferromagnetic fcc Ni, fcc Ir and hcp Zn.", "No lower state came from starting with parallel or opposed spins. The first, coarse run had moments, which died in the relaxation."]}, "run_times": {"relaxation_and_ground_state": ["The learned potential PET-OMat, first guess at the structure, which DFT may not use (4 atoms): 8 s on 4 vCPUs (Intel Xeon).", "r²SCAN single point, 7 runs: from 9 s (4 atoms, 128 k-points, spin-polarised) to 24 s (8 atoms, 392 k-points, spin-polarised, light settings) on 4 vCPUs (AMD EPYC), summing to 84 s.", "r²SCAN single point, 2 runs (8 atoms, spin-polarised, light settings): 12 s (250 k-points) and 18 s (392 k-points) on 16 vCPUs (AMD EPYC).", "r²SCAN relaxation, 3 runs (4 atoms, 5 steps): from 13 s (675 k-points, spin-polarised) to 16 s (2,560 k-points) on 16 vCPUs (AMD EPYC), summing to 45 s.", "r²SCAN single point with band energies (4 atoms, 675 k-points, bands at 264 k-points): 37 s on 4 vCPUs (Intel Xeon).", "r²SCAN single point with density of states (4 atoms, 1,960 k-points): 21 s on 4 vCPUs (AMD EPYC).", "r²SCAN+SOC single point with density of states (4 atoms, 1,960 k-points): 24 s on 16 vCPUs (AMD EPYC).", "Together these used 36 vCPU-minutes."]}}